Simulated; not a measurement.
{"formula": "Cr2Se3", "space_group": "C2/m", "property": "band gap", "method": {"name": "HSE06, without phonons or spin–orbit coupling", "program": "dft", "known_error": "In our tests HSE06 and r²SCAN disagreed on which magnets are half-metals, as on Co₂MnSi and Co₂FeSi, and we have no test of one spin's gap against measurement."}, "notes": ["HSE06 exaggerates a metal's splitting of the spins, and can make a half-metal of one that really has no such gap, or no moments.", "The calculation keeps the crystal's symmetry, so it could miss a gap that needs orbitals or charges to order, or atoms to pair.", "The remaining notes are on the crystal's structure and ground state.", "Without a U, r²SCAN can turn an insulating sulfide or selenide with moments into a metal, as r²SCAN did GaV₄S₈ in our tests, though most such metals had no gap in HSE06 either.", "r²SCAN can give a metal moments that are too large, or that the real one lacks, and can choose the wrong order.", "r²SCAN's large moments on Cr made several metals' volumes over 5% too large in our tests."], "caution": "The crystal's structure or ground state is in some doubt; see the notes after the results.", "structure": {"cell": {"a": 13.248, "b": 3.677, "c": 8.457, "beta": 103.65}, "sites": [["Cr", "4i", 0.1435, 0, 0.3315], ["Cr", "4i", 0.3333, 0, 0.1597], ["Se", "4i", 0.139, 0, 0.0262], ["Se", "4i", 0.2089, 0, 0.6438], ["Se", "4i", 0.4808, 0, 0.6762]], "relaxed_in": "r²SCAN", "starting_structure": "a calculated one from the Open Quantum Materials Database"}, "values": {"band_gap_eV": 0.0, "gap_of_one_spin_eV": 1.94}, "ground_state": {"method": "r²SCAN", "program": "dft", "energy_above_hull_meV_per_atom": 54, "band_gap_eV": 0.0, "magnetic_order": "ferromagnetic"}, "notes_on_the_results": {"notes": ["It is a half-metal in HSE06: the minority spin has a gap of 1.94 eV, with the Fermi level about 0.7 eV above the gap's lower edge.", "In r²SCAN it is a half-metal too.", "The remaining notes are on the crystal's structure and ground state.", "The crystal lies 54 meV per atom above another structure of this formula, a measured one (COD 1527062) in space group R-3."]}, "run_times": {"this_property": ["HSE06 single point with band energies, 2 runs (10 atoms, 80 k-points, bands at 8 k-points, spin-polarised): 1.8 to 2.4 min each on 16 vCPUs (Intel Xeon).", "PBEsol+U single point, 6 runs (10 atoms, 16 k-points, spin-polarised): 9 to 15 s each on 4 vCPUs (Intel Xeon), summing to 71 s.", "PBEsol+U search for the lowest filling of the orbitals (10 atoms, 16 k-points, spin-polarised, light settings): 14 s on 4 vCPUs (Intel Xeon).", "Together these used 73 vCPU-minutes."]}}